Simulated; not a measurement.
{"formula": "Sc2MgPd3", "space_group": "P-3m1", "property": "relaxed structure and formation energy", "method": {"name": "r²SCAN", "program": "dft", "known_error": "On alloys and other crystals with few anions or none in our tests, it missed measured formation enthalpies by 0.05 eV per atom and volumes by 1.5% on average. Its competing phases and elements may have used any of our builds. Put on one zero, their energies agreed within 0.13 meV per atom in nine of ten, but about one magnetic run in fifty ended in another state."}, "notes": ["A learned potential took the relaxation's first steps, and DFT finished it. No distortion of lower symmetry was looked for, except any that an order of spins or orbitals brings, so the crystal may be unstable against one.", "The hull is built from a list of measured and predicted phases of these elements, in the same method. Most of those were relaxed by a learned potential and then loosely by DFT, which in a few left the potential's cell as it was.", "In our tests the cohesive energies of 22 transition metals missed by 0.4 eV per atom on average, and a compound carries its elements' errors in proportion.", "The states at the Fermi level are averaged over about 0.1 eV.", "A label such as Sc1 counts that element's sites, in the structure's order.", "The formation energy is relative to hcp Sc (ferromagnetic in r²SCAN, unlike the real metal; the moments lower that metal by about 40 meV per Sc atom), hcp Mg and fcc Pd (ferromagnetic in r²SCAN, unlike the real metal; the moments lower that metal by about 10 meV per Pd atom)."], "structure": {"cell": {"a": 4.604, "c": 11.247}, "sites": [["Sc", "1a", 0, 0, 0], ["Sc", "1b", 0, 0, 0.5], ["Sc", "2d", "1/3", "2/3", 0.1744], ["Mg", "2d", "1/3", "2/3", 0.6667], ["Pd", "2c", 0, 0, 0.2497], ["Pd", "2d", "1/3", "2/3", 0.4205], ["Pd", "2d", "1/3", "2/3", 0.9206]], "relaxed_in": "r²SCAN", "before_relaxation": {"source": "a calculated one from the Alexandria database", "space_group": "P-3m1", "cell": {"a": 4.633, "c": 11.316}, "sites": [["Sc", "1a", 0, 0, 0], ["Sc", "1b", 0, 0, 0.5], ["Sc", "2d", "1/3", "2/3", 0.1735], ["Mg", "2d", "1/3", "2/3", 0.6669], ["Pd", "2c", 0, 0, 0.2493], ["Pd", "2d", "1/3", "2/3", 0.4197], ["Pd", "2d", "1/3", "2/3", 0.9198]]}}, "values": {"formation_energy_eV_per_atom": -0.858, "energy_above_hull_meV_per_atom": 0, "cohesive_energy_eV_per_atom": 4.54, "band_gap_eV": 0.0, "states_at_fermi_level_per_eV_per_atom": 0.52, "unenhanced_sommerfeld_coefficient_mJ_per_K2_per_mol_of_atoms": 1.23, "density_g_per_cm3": 6.97, "volume_Å3_per_atom": 17.21, "magnetic_order": "none", "dimensions_of_bonding": 3, "is_polar": false, "nearest_neighbours_Å": {"Mg–Pd": 2.77, "Sc–Pd": 2.77}, "neighbours": {"Sc1": "8 Pd (6 at 2.80 and 2 at 2.81 Å) and 6 Sc at 3.30 Å", "Sc2": "8 Pd (6 at 2.80 and 2 at 2.82 Å) and 6 Mg at 3.25 Å", "Sc3": "8 Pd at 2.77 to 2.86 Å, 3 Mg at 3.20 Å and 3 Sc at 3.30 Å", "Mg": "8 Pd at 2.77 to 2.85 Å and 6 Sc (3 at 3.20 and 3 at 3.25 Å)", "Pd1": "5 Sc (3 at 2.79, 1 at 2.81 and 1 at 2.82 Å), 3 Mg at 2.82 Å and 6 Pd at 3.28 Å", "Pd2": "4 Sc (1 at 2.77 and 3 at 2.80 Å), 4 Mg (1 at 2.77 and 3 at 2.83 Å) and 6 Pd (3 at 3.20 and 3 at 3.28 Å)", "Pd3": "7 Sc (3 at 2.80, 1 at 2.85 and 3 at 2.86 Å), 1 Mg at 2.85 Å and 6 Pd (3 at 3.20 and 3 at 3.28 Å)"}, "lowest_mixture_of_other_formulas": [{"formula": "Sc3MgPd4", "space_group": "R-3m", "share_of_atoms": 0.667, "formation_energy_eV_per_atom": -0.871, "structure_is_by_analogy": true}, {"formula": "ScMgPd2", "space_group": "Fm-3m", "share_of_atoms": 0.333, "formation_energy_eV_per_atom": -0.831, "structure_is_from": "the Materials Project"}], "energy_above_that_mixture_meV_per_atom": -1}, "notes_on_the_results": {"notes": ["Another structure of this formula, one from Alexandria in space group P4/mmm, lies 1 meV per atom above the crystal, which counts as a tie, and has nearly the same volume.", "No lower state came from starting with parallel or opposed spins."]}, "run_times": {"relaxation_and_ground_state": ["The learned potential PET-MAD, first guess at the structure, which DFT may not use (12 atoms): 13 s on 4 vCPUs (AMD EPYC).", "r²SCAN single point, 9 runs (12 atoms): from 6 s (243 k-points, light settings) to 35 s (243 k-points, spin-polarised, light settings) on 4 vCPUs, summing to 2.0 min.", "r²SCAN single point, 3 runs: from 5 s (12 atoms, 605 k-points) to 37 s (24 atoms, 128 k-points, spin-polarised, light settings) on 16 vCPUs, summing to 58 s.", "r²SCAN relaxation (12 atoms, 243 k-points, 4 steps): 11 s on 16 vCPUs (Intel Xeon).", "r²SCAN single point with band energies (12 atoms, 243 k-points, bands at 139 k-points): 7 s on 16 vCPUs (AMD EPYC).", "Together these used 29 vCPU-minutes."]}}